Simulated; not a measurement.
{"formula": "K2TlIrBr6", "space_group": "R-3", "property": "relaxed structure and formation energy", "method": {"name": "r²SCAN+rVV10", "program": "our DFT code"}, "notes": ["A learned potential took the relaxation's first steps, and DFT finished it. No distortion of lower symmetry was looked for, except any that an order of spins or orbitals brings, so the crystal may be unstable against one.", "The values with spin–orbit coupling rest on a further run, with no atom moved. All the others leave it out. In our tests on six compounds, our DFT code and VASP differed by 0.01 eV per atom on average in the coupling's effect on the formation energy.", "The hull is built from a list of measured and predicted phases of these elements, in the same method. Most of those were relaxed by a learned potential and then loosely by DFT, which in a few left the potential's cell as it was.", "In our tests the cohesive energies of 22 transition metals missed by 0.4 eV per atom on average, and a compound carries its elements' errors in proportion.", "Without spin–orbit coupling, which lowers free atoms of Tl, Pb, Bi and Po, the cohesive energy is too high.", "The formation energy is relative to bcc K, hcp Tl, fcc Ir and solid Br₂.", "Our list of phases has no other structure of this formula, so none was compared.", "In our tests on compounds of Rh, Ir, Pd, Pt or Au with oxygen or a halogen, the gap in r²SCAN+rVV10 was typically 30 to 50% narrower than HSE06's, which may itself be too wide.", "With spin–orbit coupling a gap in r²SCAN+rVV10 is usually too narrow, so it needn't be nearer the real one than the gap without."], "values": {"formation_energy_eV_per_atom": -1.093, "energy_above_hull_meV_per_atom": 44, "cohesive_energy_eV_per_atom": 3.16, "band_gap_eV": 1.75, "gap_is_direct": false, "least_direct_gap_eV": 1.93, "density_g_per_cm3": 4.94, "volume_Å3_per_atom": 32.08, "magnetic_order": "none", "formation_energy_with_spin_orbit_eV_per_atom": -1.076, "band_gap_with_spin_orbit_eV": 1.5, "least_direct_gap_with_spin_orbit_eV": 1.69, "dimensions_of_bonding": 3, "is_polar": false, "nearest_neighbours_Å": {"Ir–Br": 2.5, "Tl–Br": 3.16, "K–Br": 3.3}, "neighbours": {"K": "9 Br (3 at 3.30, 3 at 3.44 and 3 at 4.13 Å) [3 more Br at 4.75 Å]", "Tl": "6 Br at 3.16 Å [TlBr₆ octahedron, angles 80 to 100°]", "Ir": "6 Br at 2.50 Å [IrBr₆ octahedron]", "Br": "1 Ir at 2.50 Å, 1 Tl at 3.16 Å and 3 K (1 at 3.30, 1 at 3.44 and 1 at 4.13 Å)"}, "lowest_mixture_of_other_formulas": [{"formula": "IrBr3", "space_group": "C2/m", "share_of_atoms": 0.4, "formation_energy_eV_per_atom": -0.386, "structure_is_from": "the Materials Project"}, {"formula": "KBr", "space_group": "Fm-3m", "share_of_atoms": 0.4, "formation_energy_eV_per_atom": -1.979, "structure_is_from": "the Materials Project"}, {"formula": "TlBr", "space_group": "Pm-3m", "share_of_atoms": 0.2, "formation_energy_eV_per_atom": -0.954, "structure_is_from": "the Materials Project"}], "energy_above_that_mixture_meV_per_atom": 44}, "structure": {"cell": {"a": 7.998, "c": 17.374}, "sites": [["K", "6c", 0, 0, 0.2598], ["Tl", "3a", 0, 0, 0], ["Ir", "3b", 0, 0, 0.5], ["Br", "18f", 0.0476, 0.2777, 0.5817]], "relaxed_in": "r²SCAN+rVV10", "before_relaxation": {"source": "a calculated one from the Alexandria database", "space_group": "R-3", "cell": {"a": 8.095, "c": 18.185}, "sites": [["K", "6c", 0, 0, 0.2675], ["Tl", "3a", 0, 0, 0], ["Ir", "3b", 0, 0, 0.5], ["Br", "18f", 0.0465, 0.2759, 0.5794]]}}, "notes_on_the_results": {"notes": ["Through its 6 Br, Tl shares corners with 6 Ir. Through its 6 Br, Ir shares corners with 6 Tl. That count leaves out K.", "No moments survive from a start with parallel spins.", "The band gap is indirect, from the zone-boundary point k = (0, 0.5, 1) to the zone-boundary point k = (0.5, 0, 0.5). The least direct gap lies at a point near k = (0.24, −0.05, 1.24). Here k is in the reciprocal axes of the conventional cell."], "on_the_method": {"known_error": "On compounds with a large volume per atom in our tests, it missed measured formation enthalpies by 0.06 eV per atom and volumes by 1.7% on average. Its competing phases and elements may have used any of our builds. Put on one zero, their energies agreed within 0.13 meV per atom in nine of ten, but about one magnetic run in fifty ended in another state."}}, "run_times": {"relaxation_and_ground_state": ["The learned potential PET-MAD, first guess at the structure, which DFT may not use (10 atoms): 13 s on 4 vCPUs (Intel Xeon).", "Our DFT code, r²SCAN+rVV10 single point, 2 runs (10 atoms, 3×3×3 k-mesh): 6 s and 9 s (spin-polarised) on 4 vCPUs (Intel Xeon).", "Our DFT code, r²SCAN+rVV10 relaxation (10 atoms, 3×3×3 k-mesh, 6 steps): 15 s on 4 vCPUs (Intel Xeon).", "Our DFT code, r²SCAN+rVV10 relaxation (10 atoms, 5×5×5 k-mesh, 2 steps): 6 s on 16 vCPUs (Intel Xeon).", "Our DFT code, r²SCAN+rVV10 single point with band energies, 2 runs (10 atoms, 3×3×3 k-mesh, bands at 48 k-points): 3 s each on 16 vCPUs (AMD EPYC).", "Our DFT code, r²SCAN+rVV10 single point with band energies (10 atoms, 3×3×3 k-mesh, bands at 30 k-points): 11 s on 4 vCPUs (Intel Xeon).", "Our DFT code, r²SCAN+rVV10+SOC single point with band energies, 2 runs (10 atoms, 3×3×3 k-mesh): 4 s (with a search for the band edges over many further k-points) and 7 s (bands at 9 k-points) on 16 vCPUs.", "Together these used 9.7 vCPU-minutes."]}}